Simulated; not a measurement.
{"formula": "NaFe(SO4)F·2H2O", "space_group": "P2_1/m", "property": "electric field gradients and quadrupole couplings", "method": {"name": "r²SCAN+U (U = 2.5 eV on Fe)", "program": "dft", "known_error": "In our tests on 74 crystals, none a known magnet or with a U, 83 quadrupole couplings lay typically 10% from the measured ones, but small ones can be far off, and in four salts with nearly degenerate d orbitals Fe's Mössbauer splittings were mostly 1.6 to 3 times too large."}, "notes": ["The gradients are for atoms at rest. Vzz is the tensor's principal value of largest size. A coupling is the size of eQVzz/h, for the isotope's tabulated quadrupole moment Q (Stone, IAEA, INDC(NDS)-0833, 2021). A site's number counts its element's sites in the structure's order.", "The gradients are those of the magnetic state, whose order, uneven filling of the orbitals or slight distortion can give a site a gradient or an asymmetry that the structure's symmetry forbids. Where it makes a site's atoms differ, the largest is given. An NQR line leaves out the hyperfine field of that order, which would split it.", "Our tests had no ²H. Where water or a CH₃, NH₃ or NH₄ group turns, a measured coupling is an average, and can be far smaller.", "The remaining notes are on the crystal's structure and ground state.", "In our tests on oxides, the gap in r²SCAN with a U missed measured ones by 0.5 eV on average, and was about as often too wide as too narrow.", "r²SCAN+U can choose the wrong magnetic order, or give one to a crystal that really has none."], "caution": "Some of these results are doubtful; see the notes after them.", "structure": {"cell": {"a": 5.739, "b": 7.355, "c": 7.246, "beta": 113.65}, "sites": [["Na", "2e", 0.3718, 0.25, 0.7986], ["Fe", "2a", 0, 0, 0], ["H", "4f", 0.3037, 0.5913, 0.3807], ["H", "4f", 0.4311, 0.0685, 0.3113], ["S", "2e", 0.8442, 0.25, 0.3039], ["O", "2e", 0.1061, 0.25, 0.4527], ["O", "2e", 0.6621, 0.25, 0.4071], ["O", "4f", 0.2143, 0.5859, 0.8274], ["O", "4f", 0.3399, 0.5469, 0.2681], ["F", "2e", 0.1197, 0.25, 0.9704]], "relaxed_in": "r²SCAN+U (U = 2.5 eV on Fe)", "starting_structure": "a calculated one from the Materials Project"}, "values": {"sites": {"Na": {"Vzz_1e21_V_per_m2": -0.92, "asymmetry": 0.33, "Vzz_axis": "towards a neighbouring F", "isotope": "23Na", "quadrupole_coupling_size_MHz": 2.31, "highest_NQR_line_MHz": 1.18}, "Fe": {"Vzz_1e21_V_per_m2": 19.2, "asymmetry": 0.12}, "H1": {"Vzz_1e21_V_per_m2": 3.64, "asymmetry": 0.12, "isotope": "2H", "quadrupole_coupling_size_MHz": 0.251, "highest_NQR_line_MHz": 0.196}, "H2": {"Vzz_1e21_V_per_m2": 3.42, "asymmetry": 0.13, "isotope": "2H", "quadrupole_coupling_size_MHz": 0.236, "highest_NQR_line_MHz": 0.185}, "S": {"Vzz_1e21_V_per_m2": -1.81, "asymmetry": 0.61, "isotope": "33S", "quadrupole_coupling_size_MHz": 3.04, "highest_NQR_line_MHz": 1.61}, "O1": {"Vzz_1e21_V_per_m2": 13.1, "asymmetry": 0.05, "isotope": "17O", "quadrupole_coupling_size_MHz": 8.1, "highest_NQR_line_MHz": 2.43}, "O2": {"Vzz_1e21_V_per_m2": 13.5, "asymmetry": 0.08, "isotope": "17O", "quadrupole_coupling_size_MHz": 8.36, "highest_NQR_line_MHz": 2.5}, "O3": {"Vzz_1e21_V_per_m2": 13.7, "asymmetry": 0.21, "isotope": "17O", "quadrupole_coupling_size_MHz": 8.5, "highest_NQR_line_MHz": 2.53}, "O4": {"Vzz_1e21_V_per_m2": -13.0, "asymmetry": 0.83, "isotope": "17O", "quadrupole_coupling_size_MHz": 8.06, "highest_NQR_line_MHz": 2.19}, "F": {"Vzz_1e21_V_per_m2": 5.76, "asymmetry": 0.48}}}, "ground_state": {"method": "r²SCAN+U", "program": "dft", "energy_above_hull_meV_per_atom": 0, "magnetic_order": "antiferromagnetic"}, "notes_on_the_results": {"notes": ["Where the asymmetry is near 1, Vzz's sign and axis say little.", "The remaining notes are on the crystal's structure and ground state.", "The electrons with a U may settle in several states, and this is the lowest that a search found in this cell."]}, "run_times": {"this_property": ["r²SCAN+U single point with electric field gradients (28 atoms, 144 k-points, spin-polarised): 62 s on 16 vCPUs (AMD EPYC)."]}}